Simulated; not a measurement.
{"property": "binding energies and charge levels of a defect pair", "host": "4H-SiC", "formula": "SiC", "space_group": "P6_3mc", "defect": "O on a site of C next to P on a site of C", "symbol": "O_C–P_C", "method": "The defects' values and the gaps are calculated by DFT, and not measured. The main ones are the hybrid HSE06's, with r²SCAN's beside them where those were obtained. The program is the DFT code, a plane-wave PAW code, at 420 eV, with one mean-value k-point in each supercell. In every functional the cell is held at r²SCAN's lattice, and the host's sites and the distances between them are r²SCAN's. At each charge r²SCAN relaxed many starts in the small cell (sites, bonds made or broken, spins and random moves), and the best of those in the main cell. HSE06 then relaxed the best few at the charges that might be stable, with further starts where a carrier might settle on one atom. In the main cell the lowest states' energies add r²SCAN's change from that k-point to a 2×2×2 mesh. Charged cells have Kumagai and Oba's correction (Phys. Rev. B 89, 195205), by our own code, with the static permittivity. Band edges are the perfect crystal's in the same functional, a hybrid's from a coarse mesh plus r²SCAN's change to a fine one, and they aren't shifted to the measured gap. As a check of the size, r²SCAN's lowest structures were relaxed again in the large cell. There is no spin–orbit coupling, dispersion term or vibrational energy. Each run's spin is collinear and fixed. Open shells with no net spin were tried only on dangling bonds in a covalent crystal, or where some moments had turned over by themselves. Holes on separate anions were mostly tried only with parallel spins, so their net spin is undecided.", "known_error": "Against 60 measured levels of pairs, most of them in Si and none a deep one in an oxide, this method's HSE06 missed by 0.09 eV on average and by at most 0.42, so close levels or spins may be in the wrong order, and 14 of the 60 came out metastable or at or beyond a band's edge. Against 18 measured binding energies HSE06 missed by 0.21 eV on average and by at most 0.74, nearly always binding too strongly. Other functionals' values weren't checked against measurements. Levels in wide-gap oxides and nitrides are probably less sure, since they move with the share of exact exchange. The large cell moved about 95% of r²SCAN's levels and bindings by 0.09 eV or less, though it tends to move a layered host's further. Searching 61 defects again, with three times the random moves, found a lower state in HSE06 for 5 of them, by 0.2 to 0.5 eV, and at 7 of 183 stable charges.", "definitions": "The two parts are nearest neighbours of their kinds of site, and an interstitial lies beside its partner or on an atom beside it. A binding energy is the separate parts' energy less the pair's, so it's positive where they attract. At a fixed charge the parts share it in the cheapest way that their counted states allow, which may leave a hole (h⁺) or an electron (e⁻) to the crystal. At a given Fermi level each has its own stable charge, and electrons come and go at that level. A neutral defect is the lowest of its neutral state and its charged ones with their carriers given to the crystal, at the band's edge or self-trapped. Each charge has the lowest sites, shape and spin that were found for it, so a level may join states on unlike sites. Levels are thermodynamic. Stable charges, structures and unlabelled values are HSE06's. A level at or just beyond an edge is of a localised state, and may lie inside the real gap, above all where HSE06's is too narrow. Another functional's values are for the same charges, from its own valence band, and may lie outside its own gap. They're left out where no such state was obtained in it, or its lowest isn't counted. A state isn't counted if a carrier has over 30% of its weight spread on the far half of the atoms, so shallow, hydrogen-like levels are missing, and such a donor or acceptor shows as charged across the gap. Nor is one in which the host breaks down at an extreme charge, by joining its anions with more holes than the parts bring or by further atoms leaving their sites, though most that have a milder charge's shape do count, as do most pairs with v_O at +2. Such states weren't searched in full. A state's energy is its cell's less the perfect cell's, with its electrons exchanged at the valence band's top and no reservoir for its atoms. Its nearest atoms are in Å from its middle. An atom's moment is the spin in its share of the cell, which can be a neighbour's dangling bond's. A small v is a vacancy.", "notes_with_values_in_HSE06_unless_they_name_another_method": [], "band_gap_eV": {"HSE06": 3.14, "r2SCAN": 2.6}, "binding_energies": {"at_fixed_charge": [{"reaction": "O_C(+2) + P_C(+1) → O_C–P_C(+3)", "binding_eV": {"HSE06": -0.83, "r2SCAN": -0.83, "r2SCAN_in_the_large_cell": -0.82}}, {"reaction": "O_C(0) + P_C(+1) → O_C–P_C(+1)", "binding_eV": {"HSE06": 1.1, "r2SCAN": 1.08, "r2SCAN_in_the_large_cell": 1.08}}], "by_fermi_level_in_HSE06": [{"fermi_level": "the valence band's top", "reaction": "O_C(+2) + P_C(+1) → O_C–P_C(+3)", "binding_eV": {"HSE06": -0.83}}, {"fermi_level": "mid-gap", "reaction": "O_C(+2) + P_C(+1) + 2 e⁻ → O_C–P_C(+1)", "binding_eV": {"HSE06": -0.21}}, {"fermi_level": "the conduction band's bottom", "reaction": "O_C(0) + P_C(+1) → O_C–P_C(+1)", "binding_eV": {"HSE06": 1.1}}], "between_neutral_defects_in_HSE06": {"binding_eV": {"HSE06": 1.1}, "with_their_carriers_in_the_crystal": ["O_C–P_C(+1)", "P_C(+1)"]}, "further_apart_in_r2SCAN": {"charge": 3, "about": "Some pairings beyond nearest neighbours, on the nearest pair's kinds of site, each relaxed once at its spin, with no search. A negative energy means that it's bound more strongly.", "pairings": [{"sites_apart_Å": 4.35, "energy_above_the_nearest_pair_eV": {"r2SCAN": -0.2}}, {"sites_apart_Å": 4.35, "energy_above_the_nearest_pair_eV": {"r2SCAN": -0.16}}, {"sites_apart_Å": 4.36, "energy_above_the_nearest_pair_eV": {"r2SCAN": -0.2}}]}}, "stable_charges_in_HSE06": [3, 1], "charge_transition_levels": [{"transition": "(+3/+1)", "above_valence_band_eV": {"HSE06": 1.26, "r2SCAN": 0.87, "r2SCAN_in_the_large_cell": 0.87}, "below_conduction_band_in_HSE06_eV": 1.88}], "levels_of_metastable_charges_between": [{"transition": "(+3/+2)", "above_valence_band_eV": {"HSE06": 1.42, "r2SCAN": 1.0}, "below_conduction_band_in_HSE06_eV": 1.72}, {"transition": "(+2/+1)", "above_valence_band_eV": {"HSE06": 1.09, "r2SCAN": 0.75}, "below_conduction_band_in_HSE06_eV": 2.05}], "parts_alone": {"O_C": {"stable_charges_in_HSE06": [2, 1, 0], "charge_transition_levels": [{"transition": "(+2/+1)", "above_valence_band_eV": {"HSE06": 2.12, "r2SCAN": 1.69, "r2SCAN_in_the_large_cell": 1.68}, "below_conduction_band_in_HSE06_eV": 1.02}, {"transition": "(+1/0)", "above_valence_band_eV": {"HSE06": 2.33, "r2SCAN": 1.97, "r2SCAN_in_the_large_cell": 1.96}, "below_conduction_band_in_HSE06_eV": 0.81}]}, "P_C": {"stable_charges_in_HSE06": [1], "charge_transition_levels": []}}, "states": [{"method": "HSE06, with r²SCAN's change to the finer mesh in its energy", "charge": 3, "stable_for_fermi_levels_eV": [0.0, 1.26], "net_spin_μB": 0, "structure": "One O lies on a 4-fold site of C, with 3 Si at 1.83 to 1.93 Å. One P lies on a 4-fold site of C, with 4 Si at 2.14 to 2.19 Å. Those two atoms are 3.16 Å apart.", "energy_eV": {"HSE06": -822.069}, "of_which_Kumagai_Oba_correction_eV": 1.649, "nearest_atoms": ["O 0.86 0.50 1.23", "P -0.86 -0.50 -1.23", "Si 0.91 0.53 -0.59", "Si 0.71 2.28 1.93", "Si 2.33 -0.53 1.93", "Si -2.63 0.51 -0.55", "Si -0.87 -2.53 -0.55", "Si -0.86 -0.49 -3.42", "Si -1.11 -0.64 1.98"], "next_state_found": {"method": "HSE06, with r²SCAN's change to the finer mesh in its energy", "higher_by_eV": {"HSE06": 0.04}, "net_spin_μB": 0, "structure": "One O lies on a 4-fold site of C, with 4 Si at 1.83 to 2.20 Å. One P lies on a 4-fold site of C, with 4 Si at 2.13 to 2.17 Å. Those two atoms are 3.11 Å apart."}}, {"method": "HSE06, with r²SCAN's change to the finer mesh in its energy", "charge": 2, "stable_for_fermi_levels_eV": null, "net_spin_μB": 1, "structure": "One O lies 0.53 Å from a 4-fold site of C, with 3 Si at 1.75 to 1.84 Å. One P lies on a 4-fold site of C, with 4 Si at 2.15 to 2.20 Å. Those two atoms are 3.24 Å apart. Its largest moments, in μB, are 0.46 on Si and 0.11 on O.", "energy_eV": {"HSE06": -820.644}, "of_which_Kumagai_Oba_correction_eV": 0.778}, {"method": "HSE06, with r²SCAN's change to the finer mesh in its energy", "charge": 1, "stable_for_fermi_levels_eV": [1.26, 3.14], "net_spin_μB": 0, "structure": "One O lies 0.70 Å from a 4-fold site of C, with 2 Si at 1.68 Å. One P lies on a 4-fold site of C, with 4 Si at 2.17 to 2.25 Å. Those two atoms are 2.94 Å apart. Of the host's other atoms, these have drawn together: Si–Si from 3.08 to 2.50 Å.", "energy_eV": {"HSE06": -819.557}, "of_which_Kumagai_Oba_correction_eV": 0.222, "nearest_atoms": ["O -0.44 -1.39 -0.21", "P 0.44 1.39 0.21", "Si 0.74 -2.09 0.75", "Si -0.83 -1.19 -1.84", "Si 2.31 0.54 0.90", "Si 0.59 1.53 -1.95", "Si 0.56 3.47 0.90", "Si -1.40 0.38 1.01", "Si -2.57 -1.83 0.94"], "next_state_found": {"method": "HSE06, with r²SCAN's change to the finer mesh in its energy", "higher_by_eV": {"HSE06": 0.12}, "net_spin_μB": 0, "structure": "One O lies 0.69 Å from a 4-fold site of C, with 2 Si at 1.68 Å. One P lies on a 4-fold site of C, with 4 Si at 2.16 to 2.26 Å. Those two atoms are 3.01 Å apart. Of the host's other atoms, these have drawn together: Si–Si from 3.08 to 2.51 Å."}}, {"method": "HSE06, with r²SCAN's change to the finer mesh in its energy", "charge": 0, "stable_for_fermi_levels_eV": null, "net_spin_μB": 1, "structure": "One P lies on a 4-fold site of C, with 4 Si at 2.16 to 2.27 Å. One O lies 0.68 Å from a 4-fold site of C, with 2 Si at 1.68 Å. Those two atoms are 2.94 Å apart. Of the host's other atoms, these have drawn together: Si–Si from 3.08 to 2.46 Å. No atom near it has a moment of 0.1 μB.", "energy_eV": {"HSE06": -816.277}, "of_which_Kumagai_Oba_correction_eV": 0}, {"method": "HSE06, with r²SCAN's change to the finer mesh in its energy", "charge": -1, "stable_for_fermi_levels_eV": null, "net_spin_μB": 0, "structure": "One P lies on a 4-fold site of C, with 4 Si at 2.16 to 2.28 Å. One O lies 0.69 Å from a 4-fold site of C, with 2 Si at 1.68 to 1.69 Å. Those two atoms are 2.98 Å apart. Of the host's other atoms, these have drawn together: Si–Si from 3.08 to 2.43 Å.", "energy_eV": {"HSE06": -812.878}, "of_which_Kumagai_Oba_correction_eV": 0.041}], "search": {"charges_tried": [-3, -2, -1, 0, 1, 2, 3, 4, 5], "r2SCAN_relaxations_in_the_small_cell": 509, "r2SCAN_relaxations_in_the_main_cell": 52, "HSE06_relaxations": 19}, "host_crystal": {"lattice": "relaxed in r²SCAN", "primitive_cell_Å": ["3.0775 0.0000 0.0000", "-1.5388 2.6652 0.0000", "0.0000 0.0000 10.0765"], "atoms_Å": ["Si 0.0000 0.0000 10.0762", "Si 0.0000 0.0000 5.0380", "Si 0.0000 1.7768 2.5194", "Si 1.5388 0.8884 7.5577", "C 0.0000 0.0000 1.8885", "C 0.0000 0.0000 6.9268", "C 0.0000 1.7768 4.4143", "C 1.5388 0.8884 9.4526"], "static_permittivity_in_r2SCAN_xx_yy_zz": [9.7, 9.7, 10.4], "supercells": {"small": {"atoms": 96, "nearest_image_Å": 10.7}, "main": {"atoms": 160, "nearest_image_Å": 12.3, "matrix": [[0, 4, 0], [2, -1, -1], [-5, -2, 0]], "k_point": [0.188, 0.145, 0.25]}, "large": {"atoms": 320, "nearest_image_Å": 15.9}}}, "run_times": ["search of many r²SCAN relaxations, four at a time, in the small cell, 13 runs (96 atoms): 653 to 1,025 s each on 16 vCPUs (AMD EPYC).", "r²SCAN relaxation, in the main cell, 56 runs: 24 to 121 s each on 8 vCPUs (AMD EPYC, Intel Xeon).", "HSE06 band edges, in the primitive cell (8 atoms): 8 s on 32 vCPUs (AMD EPYC).", "r²SCAN band edges, in the primitive cell, 2 runs (8 atoms): 6 to 10 s each on 32 vCPUs (AMD EPYC).", "HSE06 relaxation, in the main cell, 20 runs: 5 to 10 s each on one H100.", "r²SCAN single point, in the main cell on 2×2×2 k-points, 30 runs: 29 to 86 s each on 16 vCPUs (AMD EPYC, Intel Xeon).", "r²SCAN single point, in the main cell, 12 runs: 16 to 49 s each on 8 vCPUs (AMD EPYC).", "r²SCAN relaxation, in the large cell: 31 s on 32 vCPUs (AMD EPYC).", "r²SCAN relaxation, in the large cell, 3 runs: 4 to 6 s each on one H100."]}